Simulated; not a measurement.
{"formula": "BaSr2Ag6", "space_group": "P6/mmm", "property": "plasma frequency and Fermi velocity", "method": {"name": "r²SCAN", "program": "The DFT code and BoltzTraP2 26.3.1", "known_error": "In our tests on 28 metals, its plasma frequencies missed the measured ones by 13% in the median and were mostly too high, most of all in the magnets Fe and FeSn, at 1.7 and 2.6 times the measured."}, "notes": ["BoltzTraP2 interpolated the bands from 1196 irreducible k-points. The sums over the Fermi surface are at 300 K, without spin–orbit coupling. The plasma frequency is Drude's, unscreened. All electrons are taken to have one mean free path λ, which isn't calculated. Correlations that make electrons heavier are left out."], "structure": {"cell": {"a": 8.303, "c": 4.17}, "sites": [["Ba", "1a", 0, 0, 0], ["Sr", "2c", "1/3", "2/3", 0], ["Ag", "6k", 0.3356, 0, 0.5]], "relaxed_in": "r²SCAN", "starting_structure": "a calculated one from the Alexandria database"}, "values": {"plasma_frequency_eV": 4.61, "rms_fermi_velocity_1e5_m_per_s": 8.16, "resistivity_times_mean_free_path_1e-16_ohm_m2": 19.6, "lowest_plasma_frequency_eV": 3.72, "highest_plasma_frequency_eV": 4.99, "resistivity_times_mean_free_path_along_best_axis_1e-16_ohm_m2": 17.1, "resistivity_times_mean_free_path_along_worst_axis_1e-16_ohm_m2": 27.5}, "ground_state": {"method": "r²SCAN", "program": "dft", "energy_above_hull_meV_per_atom": 16, "magnetic_order": "none"}, "notes_on_the_results": {"notes": ["The plasma frequency is 4.99 eV in the ab plane and 3.72 along c, with a root mean square of 4.61. On their own k-mesh, these sums have 0.34 states per eV and atom at the Fermi level.", "The resistivity times λ is 17.1 × 10⁻¹⁶ Ω m² in the ab plane and 27.5 along c, with a harmonic mean of 19.6."]}, "run_times": {"this_property": ["r²SCAN single point with band energies (9 atoms, 250 k-points, bands at 42 k-points): 21 s on 4 vCPUs (AMD EPYC).", "r²SCAN single point with band energies, 9 runs (9 atoms, 250 k-points): from 11 s (bands at 192 k-points) to 21 s (bands at 598 k-points) on 16 vCPUs (AMD EPYC), summing to 2.6 min.", "BoltzTraP2, band interpolation and Boltzmann transport, 5 runs (9 atoms): from 9 s (5 bands, 42 irreducible k-points) to 22 s (6 bands, 1,196 irreducible k-points) on 4 vCPUs (AMD EPYC), summing to 65 s.", "Together these used 47 vCPU-minutes."]}}